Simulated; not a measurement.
{"film": "amorphous In–Zn oxide (In:Zn = 1:2)", "defect": "an oxygen vacancy", "method": "Plane-wave PAW DFT in VASP 6.6.1, with the potentials In_d, Ga_d_GW, Zn, O and H, at 450 eV, in a periodic amorphous cell of about 72 metal atoms, made self-consistent at the one k-point (¼, ¼, ¼). Each run begins with a rough one in PBEsol, which in a charged cell gives a BRMIX warning, as it starts from neutral atoms. Every run is a single point at a structure that r²SCAN relaxed in our DFT code, in a cell that a learned potential had quenched. A defect's structure is a minimum from a search about one site. It needn't be the lowest there, nor its charge the stable one. The cell has one defect for about 100 O, and a uniform background cancels any charge. Its O are matched to the perfect film's by the least movement, which also names any vacant site, and a distance from the defect is from the nearest of that site and its H. r²SCAN and LAK are meta-GGAs, and HSE06 is a screened hybrid. A shift is a core electron's binding energy, as XPS sees it, less its element's mean in the perfect cell. An initial-state shift has no hole, and is that of the depth of r²SCAN's 1s level, for the metals too. A shift with the hole comes from the cost in total energy of taking an electron from one atom's O 1s, In 3d, Ga 2p or Zn 2p shell and out of the cell, while the valence electrons relax, without spin, and the atoms and the other core electrons are held. That cost less the 1s level's depth is set against its mean over eight O, or two atoms of that metal, drawn at random from the perfect cell, and the difference is added to the initial-state shift. A defect's cell is aligned with the perfect one on the levels of the half of the atoms that lie furthest from the defect. The atoms described are any hydroxyl's O, the nearest metal to any H on metal and, where electrons are trapped, the nearby metal or pair of metals whose spheres gain most s electrons in r²SCAN. Beside an H, those must also match the metals that hold the electrons in our DFT code. If that leaves no O or no metal, the most changed one is added, which is that within 4 Å whose 1s level the defect moves most, up or down. In, Ga and Zn count as bonded to O within 2.65, 2.35 and 2.5 Å, and to H within 2.45, 2.2 and 2.25, and H to O within 1.3.", "film's_making": "The film is modelled by 7 cubic, periodic and stoichiometric cells of 156 atoms, with no surface and no hydrogen of their own. A learned potential cooled each from a melt, at 10 K/ps from 1,900 to 700 K, at no pressure. 1 more of this film's cells was dropped for beginning to crystallise. r²SCAN relaxed the cells to zero pressure, though a cube keeps a shear stress of about 1 GPa, and aged them: it put a vacancy (neutral, and +2) or a proton at each O, or a hydride beside each metal atom, relaxed, undid that and relaxed again, and kept any form that was over 0.04 eV lower with no O–O or metal–metal bond. A wider search can still find lower ones. A sputtered or ALD film isn't made so, and its structure may differ.", "known_errors": "An initial-state shift can have the wrong sign beside a defect: in our first 450 or so defects, r²SCAN's hole added 0.4 to 1.0 eV at a hydroxyl, and took 0.3 to 1.0 eV from a metal with trapped electrons, 0.2 ± 0.1 from a hydride's metal and 0.1 ± 0.2 from an O beside a vacancy. Beside a charged defect that was alone, with no free carriers, the shifts would be roughly 0.2 eV higher for each positive charge and lower for each negative one, which can be 100% of them, and that isn't added. The few drawn atoms leave the zero of the shifts with a hole unsure by about 0.04 eV, or 8% of a shift of 0.5 eV. In five defects' cells, a cutoff of 600 eV or four k-points moved r²SCAN's shifts by at most 0.01 eV, or 2% of their mean size. Between gases, such shifts were within about 5% of those of PySCF with all electrons, though each metal had only two or three gases. No larger cell was tried, and no second code has repeated a film.", "lab_check": "Against hydroxyls' measured O 1s shifts in eight crystalline hydroxides and oxyhydroxides, r²SCAN's were 14% (0.16 eV) off on average, mostly too small, which passes our bar of 25%. LAK's and HSE06's were 12% off. In amorphous InGaZnO₄, ZnGa₂O₄ and ZnAl₂O₄, seven separations of O 1s from a metal's line, less the same in that metal's own oxide, were 92% (0.23 eV) off in r²SCAN, which misses that bar, though the sources themselves scatter by 0.1 to 0.3 eV. The shifts of metal–metal bonds in GaSe and InSe had the right sign and were 33% too small, but are too few for a test. No shift at a vacancy or a hydride was checked.", "series": "XPS shifts: oxygen vacancies in amorphous In–Zn oxide (In:Zn = 1:2)", "cell": {"name": "cell 5, site 127", "atoms_with_no_defect": "In24 Zn48 O84", "side_Å": 12.48, "film's_density_g/cm³": 6.17}, "charge": "0", "metals_about_the_vacant_site_in_the_perfect_film": "Zn4", "atoms_within_4_Å_of_the_defect_or_described_below,_by_their_numbers_in_this_cell,_xyz_in_Å": "the vacant site: 0.00 0.00 0.00; Zn 34: -0.62 -0.39 1.38; Zn 28: -1.04 0.71 -1.11; Zn 69: 1.04 1.44 0.02; Zn 67: 0.27 -1.86 -1.45; O 129: -1.38 -1.00 -2.05; O 97: -0.60 1.29 2.50; O 91: 2.15 -1.23 -1.51; O 110: 0.15 -2.07 2.27; O 102: -2.51 1.83 -0.48; O 143: 0.04 3.13 0.35; O 151: 2.32 1.56 1.58; O 123: 2.26 1.80 -1.52; O 94: -0.65 1.62 -2.93; Zn 61: 3.12 -0.20 1.41; O 106: -2.54 -1.24 2.06; O 93: 0.68 -3.46 -0.35; In 10: -1.80 2.80 1.52; Zn 57: 1.05 2.34 2.90; Zn 66: 3.58 0.30 -1.48; O 107: 2.98 -2.12 1.45", "about_this_form": ["In r²SCAN this form's highest filled level lies 0.3 to 0.7 eV under the conduction edge. "], "atoms": [{"line": "O 1s of atom 93", "is": "the most changed O within 4 Å", "neighbours_(and_how_many_O_each_metal_has)": "Zn at 1.92 Å (4 O), Zn at 1.97 Å (4 O), Zn at 1.99 Å (4 O), In at 2.22 Å (6 O)", "from_the_defect_Å": 3.55, "in_the_perfect_film": "Zn at 1.94 Å (4 O), Zn at 1.97 Å (4 O), Zn at 2.00 Å (4 O), In at 2.24 Å (6 O)", "moved_from_there_Å": 0.06, "initial-state_shift_in_r²SCAN_eV": 0.09, "of_which_the_change_from_the_perfect_film_eV": -0.12, "shift_with_the_hole_eV": {"r²SCAN": 0.16, "LAK": 0.14, "HSE06": 0.14}}, {"line": "Zn 2p of atom 28", "is": "a metal with a share of the trapped electrons", "neighbours": "O at 1.95, 1.99 and 2.08 Å; nearest metal Zn at 2.48 Å", "from_the_defect_Å": 1.68, "in_the_perfect_film": "O at 1.90, 1.97, 1.99 and 2.05 Å; nearest metal Zn at 2.84 Å", "moved_from_there_Å": 0.32, "s_electrons_gained_in_r²SCAN": 0.05, "initial-state_shift_in_r²SCAN_eV": 0.67, "of_which_the_change_from_the_perfect_film_eV": 0.55, "shift_with_the_hole_eV": {"r²SCAN": -0.07, "LAK": -0.13, "HSE06": -0.13}}, {"line": "Zn 2p of atom 69", "is": "a metal with a share of the trapped electrons", "neighbours": "O at 1.99, 2.00 and 2.02 Å; nearest metal Zn at 2.48 Å", "from_the_defect_Å": 1.78, "in_the_perfect_film": "O at 1.95, 1.96, 1.96 and 2.01 Å; nearest metal Zn at 2.86 Å", "moved_from_there_Å": 0.19, "s_electrons_gained_in_r²SCAN": 0.05, "initial-state_shift_in_r²SCAN_eV": 0.67, "of_which_the_change_from_the_perfect_film_eV": 0.76, "shift_with_the_hole_eV": {"r²SCAN": -0.05, "LAK": -0.1, "HSE06": -0.12}}], "other_atoms_within_4_Å": {"columns": "the atom (and its neighbours), its distance from the defect in Å, its initial-state shift in r²SCAN, and the change in that from the perfect film, in eV", "rows": ["Zn 34 (3 O, was 4 O) 1.56 0.89 0.82", "Zn 67 (4 O) 2.38 0.06 0.18", "O 129 (In2Zn2) 2.67 0.06 0.03", "O 97 (In2Zn2) 2.88 0.02 -0.02", "O 91 (InZn3) 2.90 -0.37 -0.05", "O 110 (In2Zn2) 3.08 0.12 0.03", "O 102 (InZn3) 3.14 0.14 -0.12", "O 143 (InZn3) 3.15 -0.13 -0.07", "O 151 (Zn4) 3.21 0.58 0.00", "O 123 (In2Zn2) 3.27 0.07 -0.10", "O 94 (In3Zn) 3.41 0.21 -0.10", "Zn 61 (4 O) 3.43 0.23 -0.01", "O 106 (InZn3) 3.50 -0.17 -0.05", "In 10 (6 O) 3.66 0.00 -0.05", "Zn 57 (4 O) 3.88 0.40 0.02", "Zn 66 (4 O) 3.88 -0.31 -0.09", "O 107 (In3Zn) 3.93 -0.07 0.01"]}, "initial-state_shifts_in_r²SCAN_of_the_cell's_83_O": {"mean_change_from_the_perfect_film_of_the_12_within_4_Å_eV": -0.05, "greatest_eV": {"here": 0.81, "at_the_same_sites_in_the_perfect_film": 0.74}, "number_over_+0.8_eV": {"here": 1, "at_the_same_sites_in_the_perfect_film": 0}}, "mean_seconds_for_one_hole_on_16_vCPUs,_with_the_last_two_starting_from_r²SCAN's_orbitals": {"the start in PBEsol": 180, "r²SCAN": 317, "LAK": 449, "HSE06": 1618}, "run_times": ["r²SCAN ground state, with core levels and field gradients, in VASP, 2 runs (155 to 156 atoms): 365 to 573 s each on 16 vCPUs (AMD EPYC).", "single points with a core hole in r²SCAN, then LAK, then HSE06, in VASP, 3 runs (155 atoms): 1,919 to 3,117 s each on 16 vCPUs (AMD EPYC, Intel Xeon).", "LAK ground state, with core levels and field gradients, in VASP (155 atoms): 511 s on 16 vCPUs (Intel Xeon).", "HSE06 ground state, with core levels and field gradients, in VASP (155 atoms): 1,895 s on 16 vCPUs (Intel Xeon)."]}